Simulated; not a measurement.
{"step": "NCH2CH2N* → NCH2CHN* + H*", "face": "NiAl(110)", "about": "Part of a network of reactions for the thermal atomic layer deposition of NiAl on itself. The slab was cut from the crystal at rev-vdW-DF2's lattice (a = 2.881 Å), and is 6.2 Å thick, with its lowest 50% of atoms held and Al and Ni outermost. In rev-vdW-DF2 it had the lowest surface energy of 8 endings of 5 low-index faces that aren't polar, each in its smallest cell, at chemical potentials midway between those of the film's equilibria with its two neighbouring solids. In rev-vdW-DF2's tests of this slab with Cl, CO and an adatom, a finer k-mesh than the energies' moved an energy of adsorption by up to 0.02 eV (1.2%), a wider cell (where the site was the same) by 0.01 eV (1.1%), and more held layers by 0.04 eV (2.9%), where the percentages are of those energies' mean size.", "method": "Plane-wave PAW DFT in our DFT code. rev-vdW-DF2 made the structures and vibrations, from starts that learned potentials proposed, and r²SCAN+rVV10, optB88-vdW and RPBE are single points on those structures. optB88-vdW is close kin to rev-vdW-DF2, so their agreement shows little, and RPBE has no dispersion, so it binds large fragments too weakly. A star marks what is adsorbed. Each fragment is alone in its cell on a clean face, where a film that grows is crowded and rough. Energies are electronic, with no zero-point energy unless they say so. The slab is Al32Ni32, with its lowest 32 atoms held, in a cell of 0.94 nm² by 22.5 Å, with a dipole correction. Its k-mesh is 2×2 shifted for structures and 3×3 for energies, which are extrapolated from a Gaussian smearing of 0.2 eV. Each energy had a search for lower electronic states. rev-vdW-DF2's also tested for a magnet, and the other methods have spin only where it found one. Wavenumbers are with the slab held still, so by the reduced mass the stretch of a bond to one of its atoms is too low, by up to about half where that atom is much the lighter. Reactants and products are each at their lowest found, and apart, from runs that aren't among those timed here. Atoms count as bonded within 1.22 times the sum of their covalent radii plus 0.1 Å, and hollows of different stacking aren't told apart.", "search": "The learned potential PET-MAD began 18 scans and 40 guesses with the bonds half made, and refined the lowest, which it also tried at 24 other places. Another learned potential climbed from 32 copies of the lowest tops. DFT tried 3 of the lowest paths, and a lower one may exist. Moves between sites and conformers are taken to be faster than the step. One calculator jumped between all these structures, which is the likely cause of any warning on its trajectory's energy.", "known_errors": ["Against 15 barriers of small molecules on Ru, Rh, Ir and NiAl, derived from measurements (three are those of functionals that match molecular beams, one of them RPBE), the mean absolute error was 0.41 eV (46% of the mean size) in rev-vdW-DF2, 0.50 (55%) in r²SCAN+rVV10, 0.35 (39%) in optB88-vdW and 0.16 (18%) in RPBE. On average rev-vdW-DF2 put the 7 from the gas 0.56 eV (77%) too low, the 5 splittings on the surface 0.29 eV (31%) too low and the 3 recombinations 0.28 eV (22%) too high. In rev-vdW-DF2, 29 differences between them of over 0.2 eV (0.87 on average) were 58% off, and 86% had the right sign. So rev-vdW-DF2 missed our pass mark (0.2 eV and 25%, with differences under 50% off and 85% right in sign). RPBE met it. Trends between faces are barely tested. No measured case had a halogen, a precursor or a large ligand, or was on Mo or a silicide.", "A random 162 steps were searched again on PET-MAD alone, about three times as hard and from another seed. In rev-vdW-DF2 its top was over 0.1 eV lower (about 14% of a typical barrier) in 24, and that much higher in 11. Only 10 of the lower ones were converged saddles that lead to the products, and those were at most 0.5 eV lower.", "As a test of the program alone, VASP made r²SCAN+rVV10 single points on the same structures for 1099 steps of smaller fragments without spin. Its barriers differed from our DFT code's by a mean 0.004 eV (0.6% of their mean size), and by at most 0.03."], "outcome": "The top is a saddle that was converged on DFT's forces, with a negative curvature along its mode. DFT relaxations from its two sides gave the structures before and after it. Those could stop at 0.05 eV/Å, so either may be a shelf and no true minimum.", "top_above_the_reactants_eV": {"rev-vdW-DF2": 0.92, "r²SCAN+rVV10": 0.89, "optB88-vdW": 0.98, "RPBE": 1.06, "range": "0.17 eV, 18% of their mean size (0.09 eV without RPBE)"}, "reaction_energy_eV": {"rev-vdW-DF2": 0.36, "r²SCAN+rVV10": 0.26, "optB88-vdW": 0.43, "RPBE": 0.51, "range": "0.25 eV, 64% of their mean size (0.17 eV without RPBE)", "signs": "agree"}, "rates": {"about": "By transition-state theory, at kT/h over the highest in free energy of the top and the two sides, with no tunnelling, diffusion or count of equivalent paths. Where two fragments meet, a constant is per site, and is to be multiplied by both coverages. The adsorbate's atoms vibrate harmonically on a rigid slab, with imaginary modes and those under 50 cm⁻¹ raised to that, which understates the entropy of what is loosely bound.", "°C": [200, 300, 400], "forward": {"rev-vdW-DF2_zero_point_change_to_the_top_eV": -0.17, "rev-vdW-DF2_prefactor_over_the_top_at_300_°C_per_s": "7.0e+12", "log10_rate_constant_per_s": {"rev-vdW-DF2": [4.9, 6.3, 7.3], "r²SCAN+rVV10": [5.2, 6.6, 7.6], "optB88-vdW": [4.2, 5.7, 6.9], "RPBE": [3.4, 5.1, 6.3], "range": [1.8, 1.5, 1.3], "range_without_RPBE": [1.0, 0.9, 0.7]}}, "backward": {"rev-vdW-DF2_zero_point_change_to_the_top_eV": 0.0, "rev-vdW-DF2_prefactor_over_the_top_at_300_°C_per_s": "6.3e+12", "log10_rate_constant_per_s": {"rev-vdW-DF2": [6.8, 7.9, 8.6], "r²SCAN+rVV10": [6.1, 7.3, 8.1], "optB88-vdW": [6.9, 8.0, 8.7], "RPBE": [6.9, 8.0, 8.7], "range": [0.8, 0.7, 0.6], "range_without_RPBE": [0.8, 0.7, 0.6]}}}, "in_rev-vdW-DF2": {"apart": {"NCH2CH2N*": "N to 2 Al and 1 Ni (×2)", "H*": "H to 1 Al and 2 Ni", "NCH2CHN*": "N to 2 Al and 1 Ni (×2); C to 1 Ni"}, "along_the_path": {"before": {"eV_against_the_top_on_the_structures_mesh": -0.85, "parting_C2–H3_Å": 1.1, "bonded": "N to 2 Al and 1 Ni (×2)"}, "top": {"eV_against_the_top_on_the_structures_mesh": 0.0, "parting_C2–H3_Å": 1.63, "bonded": "N to 2 Al and 1 Ni (×2); C to 1 Ni; H to 1 Ni"}, "after": {"eV_against_the_top_on_the_structures_mesh": -0.22, "parting_C2–H3_Å": 2.52, "bonded": "N to 2 Al and 1 Ni (×2); C to 1 Ni; H to 1 Al and 1 Ni"}}, "at_the_top": {"bonds_to_the_slab_Å": {"N1–Al(s)": [1.9, 1.92], "N1–Ni(s)": [2.02], "C2–Ni(s)": [2.17], "H3–Ni(s)": [1.57], "N8–Al(s)": [1.91, 1.93], "N8–Ni(s)": [1.95]}, "own_bonds_Å": {"N1–C2": 1.37, "C2–H4": 1.1, "C2–C5": 1.55, "C5–H6": 1.11, "C5–H7": 1.1, "C5–N8": 1.46}, "bader_charge_e": -2.7, "bader_charges_e": {"N1": -1.68, "C2": 0.38, "H3": -0.21, "H4": 0.05, "C5": 0.35, "H6": 0.02, "H7": 0.02, "N8": -1.64}, "work_function_eV": {"clean": 4.89, "with_it": 4.15}, "d_band_centre_of_the_bonded_atoms_when_clean_eV": -1.53, "largest_move_of_a_slab_atom_Å": 0.41, "wavenumbers_cm-1": "787i 201 263 310 364 400 421 436 526 599 768 846 926 1037 1052 1165 1184 1242 1309 1411 1654 2868 2938 2978", "structure_Å": "N1 0.00 0.00 1.10; C2 0.42 -0.92 2.02; H3 1.60 -1.88 1.42; H4 1.03 -0.59 2.87; C5 -0.63 -2.03 2.31; H6 -1.32 -1.59 3.07; H7 -0.15 -2.91 2.77; N8 -1.35 -2.35 1.09; Al(s) 0.47 1.53 0.09; Al(s) -1.36 -0.77 -0.02; Ni(s) 1.45 -1.02 0.12; Al(s) -2.84 -3.17 0.21; Ni(s) -0.29 -3.32 -0.23"}}, "run_times": ["a search for a fragment's poses with the learned potential PET-MAD (72 atoms): 491 s on 16 vCPUs (AMD EPYC).", "a search for a step's saddles with the learned potential PET-MAD (72 atoms): 935 s on 16 vCPUs (AMD EPYC).", "rev-vdW-DF2 search for a saddle and its ends in our DFT code, with the learned potential PET-MAD choosing the steps (72 atoms): 528 s on 16 vCPUs (AMD EPYC).", "rev-vdW-DF2 relaxation of a slab in our DFT code (64 atoms): 23 s on 16 vCPUs (AMD EPYC).", "rev-vdW-DF2 single point on a slab in our DFT code, with a search for lower electronic states, 3 runs (64 to 72 atoms): 11 to 226 s each on 16 vCPUs (AMD EPYC, Intel Xeon).", "r²SCAN+rVV10 single point on a slab in our DFT code, with a search for lower electronic states, 2 runs (64 to 72 atoms): 71 to 79 s each on 16 vCPUs (AMD EPYC).", "optB88-vdW single point on a slab in our DFT code, with a search for lower electronic states, 2 runs (64 to 72 atoms): 18 to 48 s each on 16 vCPUs (AMD EPYC).", "RPBE single point on a slab in our DFT code, with a search for lower electronic states, 2 runs (64 to 72 atoms): 17 to 57 s each on 16 vCPUs (AMD EPYC).", "searches for saddles and their ends with a learned potential, and not DFT (72 atoms): 20 s on one shared H100.", "rev-vdW-DF2 force constants of an adsorbate by finite differences in our DFT code, 2 runs (72 atoms): 201 to 802 s each on 16 vCPUs (AMD EPYC, Intel Xeon)."]}